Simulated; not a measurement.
{"formula": "In3Ga2Sn2", "space_group": "C2/m", "property": "electric field gradients and quadrupole couplings", "method": {"name": "r²SCAN", "program": "dft", "known_error": "In our tests on 74 crystals, 83 quadrupole couplings of various elements lay typically 10% from the measured ones, and within 25% four times in five, though small ones can be far off."}, "notes": ["The gradients are for atoms at rest. Vzz is the tensor's principal value of largest size. A coupling is the size of eQVzz/h, for the isotope's tabulated quadrupole moment Q (Stone, IAEA, INDC(NDS)-0833, 2021). A site's number counts its element's sites in the structure's order.", "Spin–orbit coupling is left out, which can move the gradients at and beside In and Sn. In our tests it moved some heavy elements' by next to nothing, and Bi's in Bi₂Se₃ by over half.", "The remaining notes are on the crystal's structure and ground state.", "r²SCAN puts grey tin, the reference for Sn, about 0.1 eV per atom too far below white tin, the metal (against the real difference in Mehl et al., arXiv:2010.07168). So a metal's formation energy can be about 0.1 eV too high for each Sn atom, as our fit to measured intermetallics also finds, with a wide scatter. That changes its energy above the hull only where elemental Sn is a competing phase."], "caution": "Some of these results are doubtful; see the notes after them.", "values": {"sites": {"In1": {"Vzz_1e21_V_per_m2": -6.01, "asymmetry": 0.57, "isotope": "115In", "quadrupole_coupling_size_MHz": 112, "highest_NQR_line_MHz": 18.2}, "In2": {"Vzz_1e21_V_per_m2": 6.49, "asymmetry": 0.55, "isotope": "115In", "quadrupole_coupling_size_MHz": 121, "highest_NQR_line_MHz": 19.7}, "Ga": {"Vzz_1e21_V_per_m2": -6.64, "asymmetry": 0.31, "Vzz_axis": "towards a neighbouring Ga", "isotope": "69Ga", "quadrupole_coupling_size_MHz": 27.4, "highest_NQR_line_MHz": 13.9}, "Sn": {"Vzz_1e21_V_per_m2": 5.47, "asymmetry": 0.81}}}, "structure": {"cell": {"a": 11.954, "b": 4.2, "c": 7.252, "beta": 73.44}, "sites": [["In", "2a", 0, 0, 0], ["In", "4i", 0.3678, 0, 0.8083], ["Ga", "4i", 0.0864, 0, 0.567], ["Sn", "4i", 0.3106, 0, 0.2723]], "relaxed_in": "r²SCAN", "starting_structure": "a calculated one from the Alexandria database"}, "ground_state": {"method": "r²SCAN", "program": "dft", "energy_above_hull_meV_per_atom": 85, "magnetic_order": "none"}, "notes_on_the_results": {"notes": ["By Löwdin's projections, Ga's p orbital along the axis of Vzz holds 0.74 electrons, and the two across it 0.63 each on average. These counts move charge from anions to cations, so they compare only between sites with like neighbours, and to about 0.03 electron. In our tests an imbalance of under 0.2 electron followed the gradient poorly.", "At In1, In2 and Sn, a coarser mesh of k-points may change the gradient by up to a quarter, or by 0.04 × 10²¹ V/m² where it is small.", "Where the asymmetry is near 1, Vzz's sign and axis say little.", "The remaining notes are on the crystal's structure and ground state.", "The crystal's relaxation moved far from the starting structure."]}, "run_times": {"this_property": ["r²SCAN single point with electric field gradients, 2 runs (7 atoms): 18 s (1,152 k-points) and 20 s (2,304 k-points) on 16 vCPUs (AMD EPYC).", "r²SCAN single point (7 atoms, 525 k-points): 12 s on 16 vCPUs (AMD EPYC).", "Together these used 13 vCPU-minutes."]}}